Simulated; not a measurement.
{"formula": "BAs", "space_group": "F-43m", "property": "the optical frequencies, with the atoms that move in each", "method": {"name": "lattice dynamics at Γ, starting from the crystal as relaxed in SCAN", "program": "VASP 6.6.1", "run_in": "SCAN", "as_run": ["VASP calculated the vibrations at Γ from displacements in SCAN, for the relaxed crystal."], "in_general": "The harmonic frequencies at the zone centre of the primitive cell are calculated in the ground state's own method and magnetic order, for a metal or an insulator. They leave out the longitudinal shift, anharmonicity and the rest of the zone, so they can't show that a crystal is stable. Against 15 or more crystals' measurements, r²SCAN's and HSE06's highest frequency was typically 2 or 3% off, more if soft. Our DFT code gives the force constants, or VASP the forces on displaced atoms, from which our own scripts take them. The scripts impose the crystal's symmetry and the acoustic sum rule, and find the modes."}, "notes": ["VASP calculated the vibrations at Γ from displacements in SCAN, for the relaxed crystal."], "structure": {"cell": {"a": 4.775}, "sites": [["B", "4a", 0, 0, 0], ["As", "4c", 0.25, 0.25, 0.25]], "relaxed_in": "SCAN", "starting_structure": "a measured one from the Crystallography Open Database"}, "values": {"lowest_optical_vibration_at_Γ_in_cm⁻¹": 702, "highest_vibration_at_Γ_without_the_longitudinal_shift_in_cm⁻¹": 702}, "notes_on_the_results": {"notes": ["Optical vibrations at Γ in cm⁻¹: 702 (×3). Its kinetic energy is 87% B and 13% As. In a polar crystal these are the transverse frequencies.", "Each element's frequency in cm⁻¹, if one of its atoms moved in every primitive cell, all in step, with the other atoms held, as a root mean square over sites and directions: B 656 and As 249. That leaves out the forces between an atom and its own copies, the nearest 3.4 Å away, so an atom that moved alone could be far faster. The root mean square of all the frequencies at Γ, with the three acoustic ones as zero, is 496 cm⁻¹."]}, "run_times": {"this_calculation": ["VASP, SCAN forces in one displaced cell for Γ phonons, 4 runs (2 atoms, 7×7×7 k-mesh): 10 to 16 s each on 16 vCPUs, summing to 49 s."]}}